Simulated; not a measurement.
{"formula": "Ce4B4At5", "space_group": "C2/m", "property": "Bader charges", "method": {"name": "r²SCAN+rVV10, with Bader's analysis of the density", "program": "our DFT code", "known_error": "In our tests on over 100 crystals, our DFT code's and VASP's mean charges of an element differed by 0.01 e in the median, and by about 0.3 e at most, in perchlorates, where our DFT code's match a calculation with all the electrons."}, "notes": ["Sites are numbered by element in the order of the structure's list, and are given only where an element's atoms differ by 0.05 e or more.", "A Bader charge is not an oxidation state: in a salt it's usually smaller, and in an alloy it also counts how the atoms share the space.", "Our own script averages the atoms' charges, and gives any maximum of the density on a bond between two like atoms of a non-metal or metalloid to those atoms.", "The values leave out spin–orbit coupling.", "The remaining notes are on the crystal's structure and ground state.", "Nearly all the compounds of At from which the hull is built are copies of like elements' compounds, so a missing competing phase is likelier than usual.", "r²SCAN leaves the 4f electron of trivalent Ce at the Fermi level, which can make an insulator a metal. A partly filled 4f shell has several states in r²SCAN, and a calculation can end in one that is up to 0.1 eV per atom above the lowest. Spin–orbit coupling, left out unless a result names it, is strong in At. In our r²SCAN tests it raised four astatides' formation energies by 0.2 eV per At atom, lowered KAtF₄'s by as much, and narrowed the astatides' gaps by up to 0.9 eV.", "Beside the open 4f shell of trivalent Ce, Eu or Yb, the gap in r²SCAN+rVV10 usually opens at the 4f levels, and was 4 to 8 times too narrow in our tests on five oxides.", "r²SCAN+rVV10 can choose the wrong magnetic order, or give one to a crystal that really has none."], "caution": "The crystal's structure or ground state is in some doubt; see the notes after the results.", "values": {"mean_charges_e": {"Ce": 1.57, "B": -0.74, "At": -0.66}, "charges_of_unlike_sites_e": {"B1": -0.77, "B2": -0.72, "At1": -0.71, "At2": -0.64, "At3": -0.67}, "mean_basin_volumes_Å3": {"Ce": 23.0, "B": 12.9, "At": 53.3}}, "structure": {"cell": {"a": 19.459, "b": 4.337, "c": 10.328, "beta": 107.32}, "sites": [["Ce", "4i", 0.133, 0, 0.0655], ["Ce", "4i", 0.4924, 0, 0.7535], ["B", "4g", 0, 0.315, 0], ["B", "4i", 0.0024, 0, 0.0955], ["At", "2c", 0, 0, 0.5], ["At", "4i", 0.3144, 0, 0.6745], ["At", "4i", 0.3278, 0, 0.156]], "relaxed_in": "r²SCAN+rVV10", "starting_structure": "a guess, made by putting other elements into another crystal's structure, with its cell estimated from like compounds, by learned potentials and a fit to DFT's volumes"}, "ground_state": {"method": "r²SCAN+rVV10", "program": "our DFT code", "energy_above_hull_meV_per_atom": 0, "magnetic_order": "antiferromagnetic", "kind_of_order_is_decided_in_this_method": false}, "notes_on_the_results": {"notes": ["The remaining notes are on the crystal's structure and ground state.", "The magnetic order is undecided, since the states that were compared may fill their orbitals differently.", "A further run with spin–orbit coupling ended with markedly other moments than the ground state's, which may or may not be the coupling's doing."]}, "run_times": {"this_property": ["Our DFT code, r²SCAN+rVV10 single point with Bader charges, with its SCF unconverged (26 atoms, 120 k-points, spin-polarised): 28 min on 16 vCPUs (Intel Xeon).", "Our DFT code, r²SCAN+rVV10 single point with Bader charges (26 atoms, 120 k-points, spin-polarised): 82 min on 32 vCPUs (Intel Xeon).", "Together these used 52 vCPU-hours."]}}